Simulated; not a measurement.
{"formula": "LaVO3", "space_group": "P2_1/c", "property": "barrier to an ion's migration", "of": {"ion": "La", "charge": 3, "mechanism": "vacancy", "path": "the easiest"}, "method": {"name": "r²SCAN+U (U = 1 eV on V) in a supercell, on paths from nudged elastic bands in the learned potential PET-OMat", "program": "The DFT code, with UPET 0.3.1 and ASE 3.30 for the paths", "known_error": ""}, "notes": ["The barrier is the least energy, above the lowest form of one isolated vacancy, at which the hops that were found join into an endless path. The energy to make the vacancy, its binding to other defects, and zero-point motion are left out.", "The supercell has 80 atoms and repeats every 11.0 Å, with the crystal's lattice held. The vacancy is made by removing La³⁺, against a uniform background charge, so no polaron goes with it. A real vacancy may take a lower charge than that.", "The potential's own figures and the size corrections come from structures that the learned potential PET-OMat relaxed and DFT didn't. The potential was trained on PBE, and has no notion of charge.", "Each energy has its own size correction, for the strain between the defect and its periodic copies, which the potential finds in a cell of 320 atoms. By a sum over point charges, the charge's interaction with its copies makes the barrier too high by about 1.9 eV divided by the static permittivity, which wasn't calculated.", "Fixed settings of the search for hops, unless a run says otherwise: BFGS relaxes the defect's forms to 0.015 eV/Å or for 150 steps, whichever comes first. Each hop is first relaxed halfway along, in up to 5 of the roomiest ways past the atoms in between. Only hops that may bear on a barrier, and a few more, get a band, by one of those ways. Another way gets one only if its middle lies below that band's top, so a lower way can be missed. A band starts with 5 to 9 images between its ends, and has springs of 1 eV/Å² and the improved tangent. FIRE moves it to 0.3 eV/Å or for 25 steps, and then, with its top image climbing and looser limits for the others, to 0.04 eV/Å or for 80 steps. A band that passes a resting place is split there. A top image that hasn't settled is then moved on its own, by BFGS. A hop is given up if its ends relax to other places, if over 0.12 eV/Å is left on its top image, or if an atom jumps over 2.2 Å between images. In a larger cell BFGS relaxes each form and saddle to 0.01 eV/Å or for 110 steps, with a saddle kept from moving along its unstable mode, or along its band if none is found. It counts as lost there if its fastest atom's distance to one of its 4 nearest neighbours changes by over 0.3 Å. Any band still running 120 minutes into the search is stopped, and so is any relaxation at 180 minutes.", "Fixed settings of the denser bands in PET-OMat: up to 12 hops that still have no saddle, and may decide the easiest path or the barrier that was asked for, get such bands from two starts, and keep the lower. Those have 7 to 35 images between their ends, whatever number the run has set, and springs of 5 eV/Å². FIRE moves them whole for up to 250 steps, and only then do their top images climb, by BFGS. They are given up 220 minutes into the search, and in this potential the search's other two limits on time are 180 minutes longer than usual.", "Fixed settings of DFT's correction of a hop: it takes up to 10 quasi-Newton steps, which start from the potential's force constants and move no atom over 0.2 Å. They end once the next is predicted to change the energy by under 0.02 eV, or 0.06 after the last that is allowed, and that change is added. A saddle whose first forces reach 0.15 eV/Å (rms) is also tested by a step off it, if any step is left.", "The remaining notes are on the crystal's structure and ground state.", "In our tests on oxides, the gap in r²SCAN with a U missed measured ones by 0.5 eV on average, and was about as often too wide as too narrow.", "r²SCAN+U can choose the wrong magnetic order, or give one to a crystal that really has none.", "With a U, an order of the d orbitals can distort a crystal far more than it really does."], "caution": "Some of these results are doubtful; see the notes after them.", "structure": {"cell": {"a": 5.558, "b": 5.501, "c": 9.679, "beta": 124.84}, "sites": [["La", "4e", 0.2464, 0.0289, 0.7505], ["V", "2a", 0, 0, 0], ["V", "2d", 0.5, 0, 0.5], ["O", "4e", 0.1757, 0.2186, 0.4593], ["O", "4e", 0.2363, 0.7179, 0.4581], ["O", "4e", 0.3293, 0.0133, 0.2534]], "relaxed_in": "r²SCAN+U (U = 1 eV on V)", "starting_structure": "a measured one from the Crystallography Open Database"}, "values": {"barrier_eV": 2.9, "path_crosses_the_crystal": "along b", "hops_calculated_in_DFT": [{"between": "two La sites", "length_Å": 3.94, "direction": "along ⟨110⟩", "saddle_above_the_lowest_form_eV": 2.9}, {"between": "two La sites", "length_Å": 3.88, "direction": "along ⟨110⟩", "saddle_above_the_lowest_form_eV": 3.09}, {"between": "two La sites", "length_Å": 3.98, "saddle_above_the_lowest_form_eV": 3.23}, {"between": "two La sites", "length_Å": 3.99, "saddle_above_the_lowest_form_eV": 3.27}], "neighbours_of_the_moving_ion": {"at_the_limiting_saddle": "4 O at 2.23 to 2.36 Å and 4 V at 2.94 Å", "nearest_other_atom_there": "O at 3.14 Å", "nearest_O_there_had_they_not_moved": "1.67 to 2.32 Å", "nearest_O_when_it_is_on_its_lattice_site": "6 at 2.39 to 2.66 Å"}, "size_correction_in_the_barrier_eV": -0.18, "by_the_learned_potential_alone": {"barrier_eV": 3.01, "energies_along_the_limiting_hop_without_size_correction_eV": [0.0, 0.49, 2.07, 3.19, 2.57, 1.54, 0.72, 0.25, 0.0], "limiting_hop_bows_by_Å": 0.2}}, "ground_state": {"method": "r²SCAN+U", "program": "dft", "energy_above_hull_meV_per_atom": 0, "magnetic_order": "antiferromagnetic"}, "notes_on_the_results": {"notes": ["The supercell's net moment is 0.0 μB with the vacancy at rest, and 0.0 at the saddle. Each was started from one pattern of spins, and other states of the spins or orbitals, which weren't searched, could shift the barrier.", "On the potential's vacancy and saddle, r²SCAN+U found forces of 0.23 eV/Å (rms). Relaxing them in r²SCAN+U moved atoms by up to 0.09 Å. That took 4 steps for the vacancy and 4 steps for the saddle.", "By the potential alone, on structures that it relaxed and with its size corrections, joining hops into one network in the ab plane takes 0.13 eV more than its own easiest path.", "Joining hops into one network in all three directions takes 3.23 eV, by a calculation that rests partly on structures which only the potential relaxed.", "The potential's own barrier is rough, as any over 3 eV is, since a potential learns few cells that are so squeezed. To the potential this lattice is squeezed, with a mean pressure of 6.6 GPa, which can shift its own values. PET-OMat learned the oxides and fluorides of V with a Hubbard U. PET-OMat takes no spins as input, and learned mostly from parallel ones.", "In the supercell the potential has 3.19 eV for the saddle that limits its own easiest path, and on the same structures, with no atom moved, a second potential, MACE-MPA-0, has 3.04 eV.", "The search follows a limited number of forms and hops, and can miss a lower path. Of 10 candidate hops, 4 were followed to a saddle. The search dropped 6 of the 10 beforehand, for lying over about 5 eV halfway or for sliding to another resting place.", "The remaining notes are on the crystal's structure and ground state.", "The crystal's structure is within 0.1 Å of space group Pnma.", "The crystal's relaxation began in space group Pnma with 20 atoms in the primitive cell, and didn't keep that symmetry.", "The lowest calculated mixture of competing phases rests on the fitted energy of V, with which that metal's compounds are usually off by 0.1 eV for each of its atoms, and seldom by over 0.3. Alloys and other metal-rich compounds of V are left out in r²SCAN+U, and one of them might lower the mixture."]}, "run_times": {"this_property": ["The learned potential PET-OMat, relaxations and nudged elastic bands for a vacancy's hops, then single points of the smaller cell in MACE-MPA-0 (79 atoms, at least 4 paths, minima and saddles relaxed again with 319 atoms): 4.0 min on 16 vCPUs (AMD EPYC).", "The learned potential PET-OMat, finite-difference Hessian to precondition DFT's steps, 5 runs (79 atoms): 45 to 55 s each on 4 vCPUs (AMD EPYC), summing to 4.4 min.", "r²SCAN+U single point, 30 runs (79 atoms, 1 k-point, spin-polarised, charged cell): 76 s to 3.1 min each on 4 vCPUs (AMD EPYC), summing to 58 min.", "Together these used 5.3 vCPU-hours."]}}